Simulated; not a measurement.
{"formula": "YbRe3O12", "space_group": "P6_3/m", "property": "refractive index and optical absorption", "method": {"name": "r²SCAN by independent particles, moved to HSE06's gap, without excitons, local fields, phonons or spin–orbit coupling", "program": "dft", "known_error": "We have no test on compounds of ytterbium, and in our tests on 54 other crystals with direct gaps over 1.2 eV, it missed the refractive index measured below the gap by 3% on average."}, "notes": ["Spin–orbit coupling, which is left out, splits a partly filled f shell, and may change the gap and this spectrum markedly.", "The onsets share the error of HSE06's gap. We have no test on such magnets, and in our tests on 44 magnetic insulators of 3d metals HSE06 missed the measured gap by 0.7 eV on average.", "Coordinates of k are in the reciprocal axes of the conventional cell.", "The remaining notes are on the crystal's structure and ground state.", "r²SCAN binds trivalent Yb too weakly, by about 0.6 eV for each Yb atom beyond its usual error, and divalent YbCl₂ by 0.4, in our tests against measurement. It also puts Yb's filled 4f levels too high, which narrows the gap of a compound of divalent Yb or closes it.", "Beside the open 4f shell of trivalent Ce, Eu or Yb, the gap in r²SCAN usually opens at the 4f levels, and was 4 to 8 times too narrow in our tests on five oxides.", "With spin–orbit coupling a gap in r²SCAN is usually too narrow, so it needn't be nearer the real one than the gap without.", "r²SCAN can choose the wrong magnetic order, or give one to a crystal that really has none."], "caution": "Some of these results are doubtful; see the notes after them.", "values": {"refractive_index_at_long_wavelengths": 1.78, "electronic_permittivity": 3.18, "refractive_index_at_589_nm": 1.81, "refractive_index_at_589_nm_by_polarisation": {"across c": 1.81, "along c": 1.79}, "birefringence_at_long_wavelengths": 0.023, "birefringence_at_589_nm": 0.023, "abbe_number": 52, "onset_of_direct_absorption_at_1_per_μm_eV": 4.57, "onset_above_band_gap_eV": 0.07, "onset_of_direct_absorption_at_10_per_μm_eV": 8.2, "direct_absorption_at_589_nm_per_μm": 0, "efficiency_of_an_ideal_solar_cell_0.5_μm_thick_by_direct_absorption_percent": 0.0}, "structure": {"cell": {"a": 9.995, "c": 6.041}, "sites": [["Yb", "2c", "1/3", "2/3", 0.25], ["Re", "6h", 0.3969, 0.0922, 0.25], ["O", "6h", 0.1073, 0.4008, 0.25], ["O", "6h", 0.2754, 0.165, 0.25], ["O", "12i", 0.1576, 0.6427, 0.5169]], "relaxed_in": "r²SCAN", "starting_structure": "a calculated one from the Materials Project"}, "ground_state": {"method": "r²SCAN", "program": "dft", "energy_above_hull_meV_per_atom": 0, "magnetic_order": "ferromagnetic", "kind_of_order_is_decided_in_this_method": false}, "notes_on_the_results": {"notes": ["The shift to HSE06's gap, of 3.58 eV, is probably set by d or f levels. It would then be false for the other transitions, and this spectrum far from the real one.", "Every transition is moved up by 3.58 eV, which makes the least direct gap 4.52 eV, as in HSE06. That is also its band gap, to within 0.02 eV.", "The transition across r²SCAN's least direct gap, at a point near k = (0.2, 0.08, 0), is forbidden or nearly so: its Kane energy 2|p|²/m is under 0.01 eV. No transition at that point up to 3.0 eV higher has a mean Kane energy of 1 eV.", "Some polarisation reaches 1 per μm at 4.53 eV, and at 4.88 eV all of them do, a spread of 0.35 eV. By axis, it is first reached at 4.58 eV across c and 4.53 eV along c.", "Up to 12 eV, the mean ε₂, smoothed by 0.1 eV, has peaks of 0.36 at 4.8 eV, 9.2 at 8.6 eV and 5.4 at 10.8 eV.", "The shift exceeds the gap that it corrects, so the strength of the absorption near the edge is uncertain. Where that absorption is strong, the index is uncertain too, even at long wavelengths. In a magnet one shift for all transitions is crude, and those within an ion's own shell, which colour many such crystals, are missing. Its magnetic order, with its orbitals, has less symmetry than the given structure, and so adds to any difference between polarisations. Domains, or warmth, would average that part out. If p, d or f levels of Re form a band edge, spin–orbit coupling mixes them, which can brighten a weak or forbidden transition, though not one that parity forbids, and can shrink the spread between polarisations. r²SCAN misplaces the f levels of Yb, so the transitions from or to them are unreliable.", "The order of its spins splits polarisations that the given structure makes alike, so the spread of the onsets is unsure, and the birefringence may owe something to that order.", "The remaining notes are on the crystal's structure and ground state.", "The magnetic order is undecided, since the lowest states are too close to rank with confidence.", "A distortion to a lower symmetry shifts atoms by up to 0.02 Å, which is averaged out in the structure that is given.", "The ground state's band edges weren't searched for again with spin–orbit coupling, so its gap with that may be too wide."]}, "run_times": {"this_property": ["HSE06 single point with band energies (32 atoms, 18 k-points, bands at 10 k-points, spin-polarised): 41 min on 16 vCPUs (AMD EPYC).", "r²SCAN single point with independent-particle optics, 2 runs (32 atoms, 80 k-points, spin-polarised): 3.7 min (1 k-point for the optics, 83 empty bands) and 39 min (146 empty bands, k·p interpolation between the k-points) on 16 vCPUs (AMD EPYC).", "Together these used 22 vCPU-hours."]}}